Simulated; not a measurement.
{"formula": "CsAg2I2Br", "space_group": "P2_1/m", "property": "electric field gradients and quadrupole couplings", "method": {"name": "r²SCAN+rVV10", "program": "dft", "known_error": "In our tests on 74 crystals, 83 quadrupole couplings of various elements lay typically 10% from the measured ones, and within 25% four times in five, though small ones can be far off."}, "notes": ["The gradients are for atoms at rest. Vzz is the tensor's principal value of largest size. A coupling is the size of eQVzz/h, for the isotope's tabulated quadrupole moment Q (Stone, IAEA, INDC(NDS)-0833, 2021). A site's number counts its element's sites in the structure's order.", "Spin–orbit coupling is left out, which can move the gradients at and beside I. In our tests it moved some heavy elements' by next to nothing, and Bi's in Bi₂Se₃ by over half.", "The remaining notes are on the crystal's structure and ground state.", "r²SCAN+rVV10 puts Cu's and Ag's filled d levels too high, so such a compound's gap is typically 1 to 2 eV too narrow, and can close.", "With spin–orbit coupling a gap in r²SCAN+rVV10 is usually too narrow, so it needn't be nearer the real one than the gap without."], "values": {"sites": {"Cs": {"Vzz_1e21_V_per_m2": 3.65, "asymmetry": 0.73, "isotope": "133Cs", "quadrupole_coupling_size_MHz": 0.302, "highest_NQR_line_MHz": 0.061}, "Ag": {"Vzz_1e21_V_per_m2": 3.32, "asymmetry": 0.71}, "I1": {"Vzz_1e21_V_per_m2": 28.3, "asymmetry": 0.64, "isotope": "127I", "quadrupole_coupling_size_MHz": 470, "highest_NQR_line_MHz": 132}, "I2": {"Vzz_1e21_V_per_m2": 22.7, "asymmetry": 0.62, "isotope": "127I", "quadrupole_coupling_size_MHz": 378, "highest_NQR_line_MHz": 106}, "Br": {"Vzz_1e21_V_per_m2": 14.4, "asymmetry": 0.77, "Vzz_axis": "at 35° to its shortest bond (to Ag)", "isotope": "79Br", "quadrupole_coupling_size_MHz": 108, "highest_NQR_line_MHz": 59.0}}}, "structure": {"cell": {"a": 8.124, "b": 6.196, "c": 8.832, "beta": 106.68}, "sites": [["Cs", "2e", 0.1272, 0.25, 0.3296], ["Ag", "4f", 0.3975, 0.5015, 0.8371], ["I", "2e", 0.6294, 0.25, 0.4339], ["I", "2e", 0.7087, 0.25, 0.9203], ["Br", "2e", 0.1087, 0.25, 0.75]], "relaxed_in": "r²SCAN+rVV10", "starting_structure": "a calculated one, made by putting other elements into a structure from the Materials Project or the Crystallography Open Database and relaxing it with the learned potential PET-OMat"}, "ground_state": {"method": "r²SCAN+rVV10", "program": "dft", "energy_above_hull_meV_per_atom": 7, "magnetic_order": "none"}, "notes_on_the_results": {"notes": ["By Löwdin's projections, Br's p orbital along the axis of Vzz holds 1.79 electrons, and the two across it 1.87 each on average. These counts move charge from anions to cations, so they compare only between sites with like neighbours, and to about 0.03 electron. In our tests an imbalance of under 0.2 electron followed the gradient poorly."]}, "run_times": {"this_property": ["r²SCAN+rVV10 single point with electric field gradients (12 atoms, 90 k-points): 13 s on 16 vCPUs (Intel Xeon).", "r²SCAN+rVV10 single point (12 atoms, 90 k-points): 26 s on 16 vCPUs (Intel Xeon).", "Together these used 10 vCPU-minutes."]}}